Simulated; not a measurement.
{"formula": "CuAuF6", "space_group": "P2_1/c", "property": "Bader charges", "method": {"name": "r²SCAN+U (U = 3 eV on Cu), with Bader's analysis of the density", "program": "our DFT code", "known_error": "In our tests on over 100 crystals, our DFT code's and VASP's mean charges of an element differed by 0.01 e in the median, and by about 0.3 e at most, in perchlorates, where our DFT code's match a calculation with all the electrons."}, "notes": ["A Bader charge is not an oxidation state: in a salt it's usually smaller, and in an alloy it also counts how the atoms share the space.", "Our own script averages the atoms' charges, and gives any maximum of the density on a bond between two like atoms of a non-metal or metalloid to those atoms.", "The values leave out spin–orbit coupling.", "The remaining notes are on the crystal's structure and ground state.", "r²SCAN+U can choose the wrong magnetic order, or give one to a crystal that really has none.", "Where Cu is beyond divalent, the gap and the moments can be false: r²SCAN with a U gave both to LaCuO₃, whose films are paramagnetic metals (Wang et al., arXiv:2504.07369, 2025)."], "caution": "The crystal's structure or ground state is in some doubt; see the notes after the results.", "values": {"mean_charges_e": {"Cu": 1.51, "Au": 1.93, "F": -0.57}, "mean_basin_volumes_Å3": {"Cu": 8.6, "Au": 13.2, "F": 13.9}}, "structure": {"cell": {"a": 5.208, "b": 5.378, "c": 9.383, "beta": 125.91}, "sites": [["Cu", "2a", 0, 0, 0], ["Au", "2d", 0.5, 0, 0.5], ["F", "4e", 0.1333, 0.046, 0.2582], ["F", "4e", 0.2252, 0.7064, 0.0634], ["F", "4e", 0.3971, 0.1902, 0.0637]], "relaxed_in": "r²SCAN+U (U = 3 eV on Cu)", "starting_structure": "a calculated one from the Alexandria database"}, "ground_state": {"method": "r²SCAN+U", "program": "our DFT code", "energy_above_hull_meV_per_atom": 34, "magnetic_order": "ferrimagnetic"}, "notes_on_the_results": {"notes": ["The remaining notes are on the crystal's structure and ground state.", "Another structure of this formula, one from OQMD in space group P-1, lies 6 meV per atom below the crystal.", "The crystal has moments on Au, which has no U, and in our tests on such compounds the gap in r²SCAN+U was typically a third of HSE06's."]}, "run_times": {"this_property": ["Our DFT code, r²SCAN+U single point with Bader charges (16 atoms, 200 k-points, spin-polarised): 35 s on 16 vCPUs (AMD EPYC)."]}}